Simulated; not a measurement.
{"formula": "Zr6AuIn", "space_group": "Pm-3", "property": "Mössbauer parameters", "of": {"nucleus": "197Au"}, "method": {"name": "r²SCAN", "program": "dft", "known_error": "In our tests on ten salts, and no alloy, its splittings missed the measured ones by 0.4 mm/s on average, and by as much where they were small."}, "notes": ["The parameters are for atoms at rest. They are calculated with harder PAW data than usual. Velocities are for the γ ray of 77.3 keV.", "The line was fitted to shifts from −1.47 to +2.45 mm/s, so one outside that range may be further off.", "The values leave out spin–orbit coupling."], "values": {"sites": {"Au": {"isomer_shift_mm_per_s": null, "quadrupole_splitting_mm_per_s": 0}}}, "structure": {"cell": {"a": 5.565}, "sites": [["Zr", "6f", 0.2454, 0, 0.5], ["Au", "1a", 0, 0, 0], ["In", "1b", 0.5, 0.5, 0.5]], "relaxed_in": "r²SCAN", "starting_structure": "a calculated one from the Alexandria database"}, "ground_state": {"method": "r²SCAN", "program": "dft", "energy_above_hull_meV_per_atom": 1, "magnetic_order": "none"}, "notes_on_the_results": {"notes": ["At Au the isomer shift comes out as +4.64 mm/s.", "By Löwdin's projections, Au's d orbitals hold 9.46 electrons. These counts move charge from anions to cations, so they compare only between sites with like neighbours, and to about 0.03 electron.", "The isomer shift is against a source in Pt, from the density at the nucleus by a straight line that is fitted to the measured shifts of 12 sites. It misses those by nearly a fifth of their range, so the shift isn't given as a value."]}, "run_times": {"this_property": ["r²SCAN single point with electric field gradients (8 atoms, 2,662 k-points, 800 eV cutoff): 33 s on 16 vCPUs (AMD EPYC).", "r²SCAN single point with electric field gradients (8 atoms, 1,024 k-points, 800 eV cutoff): 55 s on 4 vCPUs (AMD EPYC).", "r²SCAN single point (8 atoms, 500 k-points): 14 s on 4 vCPUs (AMD EPYC).", "Together these used 13 vCPU-minutes."]}}